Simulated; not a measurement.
{"formula": "Sc3Fe2Si3", "space_group": "Cmcm", "property": "magnetocrystalline anisotropy and orbital moments", "method": {"name": "r²SCAN with spin–orbit coupling, in the projected form, by second variation, summed by tetrahedra, without the spins' canting", "program": "dft", "known_error": "On 20 ferromagnetic metals in our tests, given their measured structures and orders, it had the measured easy direction for 16 and the anisotropy constant within a factor of two for 10, but another order can reverse its sign. r²SCAN has no unique form for spins that can tilt. On 60 random magnets with small cells, in the DFT code but with smearing, older PAW data and coarser k-meshes, the spin–orbit part in its multicollinear form, which we trust less, differed from the projected form's by a median of 21%, and had the other sign for 6."}, "notes": ["In the calculated order, spins are opposed in all of the Fe–Fe pairs at 3.01 Å and in none at 3.96 Å. The real crystal's pattern can be another.", "The anisotropy is for 0 K, and includes the dipolar energy. We haven't tested the orbital moments against measurements.", "An element's sites are numbered as they come in the structure.", "The remaining notes are on the crystal's structure and ground state.", "r²SCAN puts the magnetic metals Cr, Fe and Co too low in energy beside many of their compounds, so one that has been made can seem unstable, most of all where that element is among its competing phases.", "A non-collinear magnetic order, of which none was calculated, may be lower.", "r²SCAN can give a metal moments that are too large, or that the real one lacks, and can choose the wrong order."], "structure": {"cell": {"a": 3.964, "b": 9.934, "c": 13.013}, "sites": [["Sc", "4c", 0, 0.1347, 0.25], ["Sc", "8f", 0, 0.417, 0.1129], ["Fe", "8f", 0, 0.2849, 0.583], ["Si", "4c", 0, 0.8297, 0.25], ["Si", "8f", 0, 0.1137, 0.0403]], "relaxed_in": "r²SCAN", "starting_structure": "a calculated one from the Materials Project"}, "values": {"anisotropy_constant_MJ_per_m3": 0.16, "anisotropy_energy_meV_per_magnetic_atom": 0.063, "easy_axis": "b", "hard_axis": "a", "direction_is_clear_of_the_k_point_error": true, "orbital_moments_μB": {"spins along b": {"Sc2": 0.003, "Fe": 0.05}, "spins along c": {"Sc2": -0.003, "Fe": 0.047}}}, "ground_state": {"method": "r²SCAN", "program": "dft", "energy_above_hull_meV_per_atom": 4, "magnetic_order": "antiferromagnetic"}, "notes_on_the_results": {"notes": ["Spin–orbit coupling is added to the collinear state by second variation. In r²SCAN the spin moments within atomic spheres are Sc2 ±0.06, Fe ±1.82 μB.", "The easiest direction is b. Spins along c cost 0.063 meV per magnetic atom more, and along a, the hardest, 0.141. The barrier between the first two is K = 0.157 MJ/m³, to within about 0.038 from the k-points and how they are summed.", "In meV per magnetic atom, the energy along c less that along b is made of +0.054 from spin–orbit coupling in second variation with smearing, +0.000 from removing the smearing and +0.009 from the dipolar fields between the atoms (without a sample's shape). Half the change in each element's spin–orbit energy is Sc +0.005, Fe +0.047, Si +0.000. That splits what two elements cause together equally between them, and would add up to the first part if second order were exact.", "Orbital moments are means over a site's atoms, projected on orthogonalised (Löwdin) atomic orbitals, in second variation, and positive where parallel to the atom's spin.", "The dipolar part is summed over the spin density of the run without spin–orbit coupling. It leaves out each atom's field on itself, taking an atom to be all the points that lie nearest to it. With touching spheres as the atoms, it would be +0.008 meV per magnetic atom, in place of +0.009.", "In its projected form, r²SCAN sees the spin density only along the direction that is being tested, so a tilt of the spins away from that direction has no exchange field. Symmetry lets the spins cant when they lie along some of these directions. The projected form leaves out the energy of that canting, which can exceed the whole anisotropy, and reverse its sign.", "The finest k-mesh has 6,075 points. The directions' energies are summed on it by tetrahedra, which have no smearing but converge more slowly with the k-mesh. The density, the spin and orbital moments and the elements' shares have a Gaussian smearing of 0.1 eV. The PAW data and the cutoff, of 561 eV, are the defaults of the DFT code."]}, "run_times": {"this_property": ["r²SCAN single point (16 atoms, 225 k-points, spin-polarised): 66 s on 8 vCPUs (Intel Xeon).", "NumPy and SciPy, dipolar sum over the spin density: 8 s on 8 vCPUs (Intel Xeon).", "r²SCAN single point with force-theorem magnetic anisotropy, continued from the converged state, 2 runs (16 atoms, 225 k-points, spin-polarised): 6.7 min (1,800-point k-mesh for the non-self-consistent bands) and 18 min (6,075-point k-mesh for the non-self-consistent bands) on 8 vCPUs (Intel Xeon).", "Together these used 3.5 vCPU-hours."]}}